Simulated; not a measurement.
{"formula": "AgGa4Al7", "space_group": "P-3m1", "property": "Bader charges", "method": {"name": "r²SCAN, with Bader's analysis of the density", "program": "our DFT code", "known_error": "In our tests on over 100 crystals, our DFT code's and VASP's mean charges of an element differed by 0.01 e in the median, and by about 0.3 e at most, in perchlorates, where our DFT code's match a calculation with all the electrons."}, "notes": ["Sites are numbered by element in the order of the structure's list, and are given only where an element's atoms differ by 0.05 e or more.", "A Bader charge is not an oxidation state: in a salt it's usually smaller, and in an alloy it also counts how the atoms share the space.", "Our own script averages the atoms' charges, and gives any maximum of the density on a bond between two like atoms of a non-metal or metalloid to those atoms.", "Electrons between the atoms, as in an electride, count as an atom's unless the density has a maximum there."], "values": {"mean_charges_e": {"Ag": -0.62, "Ga": -0.49, "Al": 0.37}, "charges_of_unlike_sites_e": {"Ga1": -0.52, "Ga2": -0.46, "Al1": 0.43, "Al2": 0.26, "Al3": 0.24, "Al4": 0.56}, "mean_basin_volumes_Å3": {"Ag": 19.1, "Ga": 18.7, "Al": 14.7}}, "structure": {"cell": {"a": 2.884, "c": 27.327}, "sites": [["Ag", "1a", 0, 0, 0], ["Ga", "2d", "1/3", "2/3", 0.1658], ["Ga", "2d", "1/3", "2/3", 0.4158], ["Al", "1b", 0, 0, 0.5], ["Al", "2c", 0, 0, 0.2492], ["Al", "2d", "1/3", "2/3", 0.6682], ["Al", "2d", "1/3", "2/3", 0.9174]], "relaxed_in": "r²SCAN", "starting_structure": "a calculated one from the Alexandria database"}, "ground_state": {"method": "r²SCAN", "program": "our DFT code", "energy_above_hull_meV_per_atom": 67, "magnetic_order": "none"}, "run_times": {"this_property": ["Our DFT code, r²SCAN single point with Bader charges (12 atoms, 576 k-points): 53 s on 4 vCPUs (Intel Xeon)."]}}